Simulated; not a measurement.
{"formula": "Rb3Dy3ZrS8", "space_group": "R-3m", "property": "refractive index and optical absorption", "method": {"name": "r²SCAN+rVV10 by independent particles, moved to HSE06's gap, without excitons, local fields, phonons or spin–orbit coupling", "program": "our DFT code", "known_error": "We have no test with 4f electrons held in the core, and in our tests on 54 other crystals with direct gaps over 1.2 eV, it missed the refractive index measured below the gap by 3% on average."}, "notes": ["The 4f electrons of Dy are held in the core, so every transition from or to them is missing, and the real crystal can absorb light below these onsets.", "The onsets share the error of HSE06's gap. In our tests on six semiconductors with 4f electrons in the core, HSE06's gap was narrower than the measured one, mostly an edge of absorption, by 0.35 eV on average and by up to 0.6.", "The remaining notes are on the crystal's structure and ground state.", "Dy is calculated as trivalent, with its 4f electrons held in the core, so their moment and levels are left out. Its PAW file is pslibrary's, regenerated with an added f projector that was set by agreement with VASP.", "The gap in r²SCAN+rVV10 is usually too narrow, but the 4f levels that are left out, above all Pr's and Tb's, can really lie inside a wide gap, and make the real one narrower still."], "structure": {"cell": {"a": 7.889, "c": 23.203}, "sites": [["Rb", "9d", 0.5, 0, 0.5], ["Dy", "9e", 0.5, 0, 0], ["Zr", "3a", 0, 0, 0], ["S", "6c", 0, 0, 0.2691], ["S", "18h", 0.1588, 0.8412, 0.0621]], "relaxed_in": "r²SCAN+rVV10", "starting_structure": "a calculated one from the Alexandria database"}, "values": {"refractive_index_at_long_wavelengths": 2.21, "electronic_permittivity": 4.88, "refractive_index_at_589_nm": 2.34, "refractive_index_at_589_nm_by_polarisation": {"across c": 2.41, "along c": 2.21}, "birefringence_at_long_wavelengths": 0.144, "birefringence_at_589_nm": 0.194, "abbe_number": null, "onset_of_direct_absorption_at_1_per_μm_eV": 3.01, "onset_above_band_gap_eV": 0.28, "onset_of_direct_absorption_at_10_per_μm_eV": 3.53, "direct_absorption_at_589_nm_per_μm": 0, "efficiency_of_an_ideal_solar_cell_0.5_μm_thick_by_direct_absorption_percent": 4.3}, "ground_state": {"method": "r²SCAN+rVV10", "program": "our DFT code", "energy_above_hull_meV_per_atom": 2, "magnetic_order_without_4f_moments": "none"}, "notes_on_the_results": {"notes": ["Every transition is moved up by 0.59 eV, which makes the least direct gap 2.73 eV, as in HSE06. That is also its band gap.", "The transition across r²SCAN+rVV10's least direct gap, at Γ, is weak: its Kane energy 2|p|²/m is 0.03 eV, as a mean over polarisations (0.04 across c and 0.00 along c). That is summed over the 2 transitions within about 0.03 eV of the lowest. The first transition at that point whose mean Kane energy is 1 eV or more lies 0.74 eV higher.", "Some polarisation reaches 1 per μm at 2.97 eV, and at 3.26 eV all of them do, a spread of 0.29 eV. By axis, it is first reached at 2.97 eV across c and 3.26 eV along c.", "Up to 10 eV, the mean ε₂, smoothed by 0.1 eV, has peaks of 5.3 at 3.8 eV, 4.1 at 5.3 eV and 6.6 at 7.4 eV.", "The mean index rises by 0.1249 from 656 to 486 nm, for an Abbe number of 10.8, which doesn't count, since the crystal absorbs at or near those wavelengths.", "Sunlight (AM1.5G) offers 3.8 mA/cm² above the band gap of 2.73 eV, of which a film 500 nm thick on a mirror, with no reflection at its front, absorbs 2.0. With only the radiative loss of a perfect absorber with that gap, a film's efficiency would be 4.3%."]}, "run_times": {"this_property": ["Our DFT code, HSE06 single point with band energies (15 atoms, 25 k-points, bands at 3 k-points): 1.8 min on 16 vCPUs (Intel Xeon).", "Our DFT code, r²SCAN+rVV10 single point with independent-particle optics (15 atoms, 50 k-points, 155 bands, k·p interpolation between the k-points): 2.6 min on 4 vCPUs (Intel Xeon).", "Our DFT code, r²SCAN+rVV10 single point with independent-particle optics (15 atoms, 50 k-points, 1 k-point for the optics, 48 empty bands): 61 s on 4 vCPUs (Intel Xeon).", "Together these used 43 vCPU-minutes."]}}